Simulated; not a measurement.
{"formula": "Ca16Mg12Al", "space_group": "Cm", "property": "plasma frequency and Fermi velocity", "method": {"name": "r²SCAN", "program": "The DFT code and BoltzTraP2 26.3.1", "known_error": "In our tests on 28 metals, its plasma frequencies missed the measured ones by 13% in the median and were mostly too high, most of all in the magnets Fe and FeSn, at 1.7 and 2.6 times the measured."}, "notes": ["BoltzTraP2 interpolated the bands from 3408 irreducible k-points. The sums over the Fermi surface are at 300 K, without spin–orbit coupling. The plasma frequency is Drude's, unscreened. All electrons are taken to have one mean free path λ, which isn't calculated. Correlations that make electrons heavier are left out."], "structure": {"cell": {"a": 12.353, "b": 17.068, "c": 10.708, "beta": 123.91}, "sites": [["Ca", "2a", 0, 0, 0], ["Ca", "2a", 0.0132, 0, 0.3518], ["Ca", "2a", 0.2995, 0, 0.0368], ["Ca", "2a", 0.3891, 0, 0.6596], ["Ca", "4b", 0.0314, 0.3076, 0.6544], ["Ca", "4b", 0.0534, 0.3833, 0.3616], ["Ca", "4b", 0.2079, 0.2056, 0.0233], ["Ca", "4b", 0.3303, 0.3225, 0.3472], ["Ca", "4b", 0.3561, 0.3441, 0.7507], ["Ca", "4b", 0.4475, 0.1488, 0.9384], ["Mg", "2a", 0.6533, 0, 0.171], ["Mg", "2a", 0.8391, 0, 0.5409], ["Mg", "4b", 0.0016, 0.1885, 0.1603], ["Mg", "4b", 0.1047, 0.0947, 0.6981], ["Mg", "4b", 0.1915, 0.1872, 0.5156], ["Mg", "4b", 0.2364, 0.4104, 0.9765], ["Mg", "4b", 0.26, 0.0943, 0.3179], ["Al", "2a", 0.6752, 0, 0.6867]], "relaxed_in": "r²SCAN", "starting_structure": "a calculated one from the Alexandria database"}, "values": {"plasma_frequency_eV": 1.96, "rms_fermi_velocity_1e5_m_per_s": 2.44, "resistivity_times_mean_free_path_1e-16_ohm_m2": 34.2, "lowest_plasma_frequency_eV": 1.84, "highest_plasma_frequency_eV": 2.03, "resistivity_times_mean_free_path_along_best_axis_1e-16_ohm_m2": 32.0, "resistivity_times_mean_free_path_along_worst_axis_1e-16_ohm_m2": 36.4}, "ground_state": {"method": "r²SCAN", "program": "dft", "energy_above_hull_meV_per_atom": 63, "magnetic_order": "none"}, "notes_on_the_results": {"notes": ["The plasma frequency is 2.03 eV at 10° from a, 1.99 along b and 1.84 at 10° from the normal to the ab plane, with a root mean square of 1.96. On their own k-mesh, these sums have 0.80 states per eV and atom at the Fermi level.", "The resistivity times λ is 32.0 × 10⁻¹⁶ Ω m² at 9° from a, 34.3 along b and 36.4 at 9° from the normal to the ab plane, with a harmonic mean of 34.2."]}, "run_times": {"this_property": ["r²SCAN single point with band energies, 15 runs (29 atoms, 60 k-points): from 66 s (bands at 32 k-points) to 13 min (bands at 852 k-points) on 16 vCPUs, summing to 1.8 h.", "BoltzTraP2, band interpolation and Boltzmann transport, 5 runs (29 atoms, 16 bands): from 3 s (32 irreducible k-points) to 14 s (1,330 irreducible k-points) on 4 vCPUs (AMD EPYC), summing to 28 s.", "BoltzTraP2, band interpolation and Boltzmann transport (29 atoms, 16 bands, 3,408 irreducible k-points): 34 s on 32 vCPUs (Intel Xeon).", "Together these used 29 vCPU-hours."]}}